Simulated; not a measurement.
{"formula": "VPd9Sn2", "space_group": "P4/mmm", "property": "Bader charges", "method": {"name": "r²SCAN, with Bader's analysis of the density", "program": "our DFT code", "known_error": "In our tests on over 100 crystals, our DFT code's and VASP's mean charges of an element differed by 0.01 e in the median, and by about 0.3 e at most, in perchlorates, where our DFT code's match a calculation with all the electrons."}, "notes": ["Sites are numbered by element in the order of the structure's list, and are given only where an element's atoms differ by 0.05 e or more.", "A Bader charge is not an oxidation state: in a salt it's usually smaller, and in an alloy it also counts how the atoms share the space.", "Our own script averages the atoms' charges, and gives any maximum of the density on a bond between two like atoms of a non-metal or metalloid to those atoms.", "Electrons between the atoms, as in an electride, count as an atom's unless the density has a maximum there.", "The values leave out spin–orbit coupling.", "The remaining notes are on the crystal's structure and ground state.", "r²SCAN can give a metal moments that are too large, or that the real one lacks, and can choose the wrong order."], "structure": {"cell": {"a": 3.966, "c": 11.858}, "sites": [["V", "1a", 0, 0, 0], ["Pd", "1c", 0.5, 0.5, 0], ["Pd", "2e", 0, 0.5, 0.5], ["Pd", "2h", 0.5, 0.5, 0.3302], ["Pd", "4i", 0, 0.5, 0.1588], ["Sn", "2g", 0, 0, 0.3298]], "relaxed_in": "r²SCAN", "starting_structure": "a calculated one from the Alexandria database"}, "values": {"mean_charges_e": {"V": 1.29, "Pd": -0.34, "Sn": 0.87}, "charges_of_unlike_sites_e": {"Pd1": -0.36, "Pd2": -0.29, "Pd3": -0.31, "Pd4": -0.37}, "mean_basin_volumes_Å3": {"V": 10.3, "Pd": 16.1, "Sn": 15.4}}, "ground_state": {"method": "r²SCAN", "program": "our DFT code", "energy_above_hull_meV_per_atom": 3, "magnetic_order": "antiferromagnetic"}, "run_times": {"this_property": ["Our DFT code, r²SCAN single point with Bader charges (24 atoms, 294 k-points, spin-polarised): 2.0 min on 16 vCPUs (AMD EPYC)."]}}